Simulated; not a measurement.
{"formula": "HfRh3Zn2", "space_group": "P-3m1", "property": "Bader charges", "method": {"name": "r²SCAN, with Bader's analysis of the density", "program": "our DFT code", "known_error": "In our tests on over 100 crystals, our DFT code's and VASP's mean charges of an element differed by 0.01 e in the median, and by about 0.3 e at most, in perchlorates, where our DFT code's match a calculation with all the electrons."}, "notes": ["Sites are numbered by element in the order of the structure's list, and are given only where an element's atoms differ by 0.05 e or more.", "A Bader charge is not an oxidation state: in a salt it's usually smaller, and in an alloy it also counts how the atoms share the space.", "Our own script averages the atoms' charges, and gives any maximum of the density on a bond between two like atoms of a non-metal or metalloid to those atoms.", "Electrons between the atoms, as in an electride, count as an atom's unless the density has a maximum there.", "The values leave out spin–orbit coupling."], "structure": {"cell": {"a": 4.357, "c": 5.284}, "sites": [["Hf", "1a", 0, 0, 0], ["Rh", "1b", 0, 0, 0.5], ["Rh", "2d", "1/3", "2/3", 0.1804], ["Zn", "2d", "1/3", "2/3", 0.6691]], "relaxed_in": "r²SCAN", "starting_structure": "a calculated one from the Alexandria database"}, "values": {"mean_charges_e": {"Hf": 1.74, "Rh": -0.82, "Zn": 0.35}, "charges_of_unlike_sites_e": {"Rh1": -0.73, "Rh2": -0.86}, "mean_basin_volumes_Å3": {"Hf": 11.9, "Rh": 17.5, "Zn": 11.3}}, "ground_state": {"method": "r²SCAN", "program": "our DFT code", "energy_above_hull_meV_per_atom": 4, "magnetic_order": "none"}, "run_times": {"this_property": ["Our DFT code, r²SCAN single point with Bader charges (6 atoms, 1,152 k-points): 22 s on 4 vCPUs (AMD EPYC)."]}}